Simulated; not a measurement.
{"formula": "Zr3Mn3Ge2Si", "space_group": "P-62m", "property": "optical response and colour of a metal", "method": {"name": "r²SCAN", "program": "dft", "known_error": "In our tests on 21 metals, its reflectance near 633 nm missed the measured one by 4 percentage points in the median, but by 19 to 28 in copper, TiN and AuAl₂, and in an earlier test by 38 in VN."}, "notes": ["The spectrum is that of independent particles, without local fields or spin–orbit coupling. The free electrons' damping isn't calculated, but taken as 0.1 eV. The transitions between bands are smeared by 0.1 eV, and their lifetimes, which would smooth peaks and dips, are left out.", "A reflectance is a flat surface's at normal incidence, and the colour is that of its mirror reflection in daylight. They and ε are means over polarisations. The film is free-standing and has that mean ε, and the sunlight is AM1.5G. The sphere is far smaller than the wavelength, and a value for a range is a mean over photon energy.", "These are the figures of the magnetic order that is given, and can change much with that order. The plasma energy and colour can be far off if the moments are false.", "The lowest plasmon is taken as the first energy at which ε₁ rises through zero with an ε₂ under 2, or under 5 if that zero is sharp. The strongest peak of energy loss can lie far higher. Over 8 eV ε₁ often grazes zero, so the plasmon can be many eV wide, and another zero could have counted. Its energy hasn't been tested against measurement.", "The remaining notes are on the crystal's structure and ground state.", "r²SCAN can give a metal moments that are too large, or that the real one lacks, and can choose the wrong order.", "r²SCAN's large moments on Mn made several metals' volumes over 5% too large in our tests."], "values": {"unscreened_plasma_energy_of_free_electrons_eV": 2.1, "least_unscreened_plasma_energy_over_polarisations_eV": 1.57, "polarisation_of_plasmon_and_onset": "along c", "lowest_plasmon_eV": 17.94, "interband_onset_eV": null, "reflectance_percent": {"450 nm": 43, "550 nm": 53, "633 nm": 53, "650 nm": 54}, "permittivity_at_633_nm": {"ε1": 3.7, "ε2": 22}, "interband_ε2": {"0.5 eV": 37, "0.75 eV": 31, "1 eV": 35, "1.25 eV": 25, "1.5 eV": 22, "2 eV": 22, "3 eV": 13, "5 eV": 10}, "colour_CIELAB": {"L*": 77, "a*": -2, "b*": 8, "C*": 8}, "sunlight_absorbed_by_an_opaque_piece_percent": 48, "daylight_through_a_10_nm_film_percent": 24, "width_of_hyperbolic_range_eV": 0.0, "absorption_of_a_small_sphere_in_water_um2_per_um3": {"400 to 700 nm": 14, "700 to 1350 nm": 4.6}, "mean_interband_ε2_from_800_to_2500_nm": 30}, "structure": {"cell": {"a": 6.766, "c": 3.806}, "sites": [["Zr", "3f", 0.4107, 0, 0], ["Mn", "3g", 0.762, 0, 0.5], ["Ge", "2d", "1/3", "2/3", 0.5], ["Si", "1a", 0, 0, 0]], "relaxed_in": "r²SCAN", "starting_structure": "a guess, made by putting other elements into another crystal's structure, and relaxing or resizing it with learned potentials"}, "ground_state": {"method": "r²SCAN", "program": "dft", "energy_above_hull_meV_per_atom": 0, "magnetic_order": "ferromagnetic"}, "notes_on_the_results": {"notes": ["The free electrons' plasma energy is 2.10 eV (1.6 across c and 2.9 along c). The plasmon is given for light polarised along c, where the crystal conducts best. That polarisation's ε₁ first rises through zero at 0.44 eV, but with an ε₂ of 46 that is too damped to count as a plasmon. The lowest zero that is sharp, or has little loss, is the plasmon at 17.94 eV.", "For light polarised along c, the ε₂ of the transitions between bands is already over 1 at 0.3 eV, the lowest energy that is looked at, so no onset is given. A clear window, in which it stays under 1 just above the plasmon, is looked for only where the plasmon lies under 5 eV.", "At 633 nm, depending on the polarisation, it reflects 54% across c and 52% along c, a contrast of 2 points.", "The absorption of a small sphere of it in water has no strong, clear peak between 0.5 and 5 eV, but rises to 44 μm² per μm³ by 5 eV. The sphere's plasmon needs ε₁ near −3.5 and a small ε₂.", "From 4.94 eV to 5.92 eV, ε₁ is negative for one polarisation and positive for another, and that is the widest of several such stretches. But to count as hyperbolic it has to be larger in size than ε₂ in both, and no such range is 0.05 eV wide. Within that stretch it comes nearest at 5.07 eV, where ε is 1.3 + 9.2i across c and −1.5 + 11i along c."]}, "run_times": {"this_property": ["r²SCAN single point with independent-particle optics (9 atoms, 832 k-points, 76 empty bands, k·p interpolation between the k-points, spin-polarised): 68 min on 4 vCPUs (AMD EPYC)."]}}